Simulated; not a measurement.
{"formula": "ScRuPtZn", "space_group": "Pmmm", "property": "electric field gradients and quadrupole couplings", "method": {"name": "r²SCAN", "program": "dft", "known_error": "These runs use's own PAW data, which differ from the ground state's."}, "notes": ["The gradients are for atoms at rest. Vzz is the tensor's principal value of largest size. A coupling is the size of eQVzz/h, for the isotope's tabulated quadrupole moment Q (Stone, IAEA, INDC(NDS)-0833, 2021).", "Spin–orbit coupling is left out, which can move the gradients at and beside Pt. In our tests it moved some heavy elements' by next to nothing, and Bi's in Bi₂Se₃ by over half.", "We haven't compared a gradient at Pt with measurement, so the known error doesn't cover it."], "caution": "Some of these results are doubtful; see the notes after them.", "values": {"sites": {"Sc": {"Vzz_1e21_V_per_m2": 0.81, "asymmetry": 0.77, "isotope": "45Sc", "quadrupole_coupling_size_MHz": 4.3, "highest_NQR_line_MHz": 0.863}, "Ru": {"Vzz_1e21_V_per_m2": -5.93, "asymmetry": 0.32, "isotope": "101Ru", "quadrupole_coupling_size_MHz": 65.9, "highest_NQR_line_MHz": 19.4}, "Pt": {"Vzz_1e21_V_per_m2": 21.0, "asymmetry": 0.67, "Vzz_axis": "along a"}, "Zn": {"Vzz_1e21_V_per_m2": -1.85, "asymmetry": 0.9, "isotope": "67Zn", "quadrupole_coupling_size_MHz": 5.47, "highest_NQR_line_MHz": 1.47}}}, "structure": {"cell": {"a": 3.369, "b": 4.188, "c": 4.28}, "sites": [["Sc", "1a", 0, 0, 0], ["Ru", "1f", 0.5, 0.5, 0], ["Pt", "1d", 0.5, 0, 0.5], ["Zn", "1g", 0, 0.5, 0.5]], "relaxed_in": "r²SCAN", "starting_structure": "a calculated one from the Alexandria database"}, "ground_state": {"method": "r²SCAN", "program": "dft", "energy_above_hull_meV_per_atom": 53, "magnetic_order": "none"}, "notes_on_the_results": {"notes": ["By Löwdin's projections in the DFT code, Pt's d orbitals hold 9.13 electrons, and dxy + dx²−y² − (dxz + dyz)/2 − dz² is −0.06, with z along the axis of Vzz. These counts move charge from anions to cations, so they compare only between sites with like neighbours, and to about 0.03 electron. A positive imbalance makes Vzz more positive, but uneven p orbitals, which aren't counted, often outweigh it.", "The gradient at Pt is what is left of large parts that cancel.", "At Sc, Ru and Zn, a coarser mesh of k-points may change the gradient by up to a quarter, or by 0.04 × 10²¹ V/m² where it is small.", "Where the asymmetry is near 1, Vzz's sign and axis say little."]}, "run_times": {"this_property": ["r²SCAN single point with electric field gradients (4 atoms, 16,416 k-points): 3.2 min on 4 vCPUs (Intel Xeon).", "r²SCAN single point with electric field gradients on a coarser k-mesh as a check (4 atoms, 6,240 k-points): 64 s on 4 vCPUs (Intel Xeon).", "r²SCAN single point (4 atoms, 3,388 k-points): 31 s on 4 vCPUs (AMD EPYC).", "Together these used 19 vCPU-minutes."]}}